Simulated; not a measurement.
{"material": "BeCu on AlGaN₂(10-10)", "family": "contacts to nitride semiconductors", "design": {"semiconductor": "AlGaN2", "face": "(10-10)", "contact": "BeCu"}, "name": "BeCu on AlGaN₂(10-10)", "semiconductor": "AlGaN2", "semiconductor_face": "(10-10)", "contact": "BeCu", "contact_structure": "relaxed from COD 9008807", "contact_space_group": "Pm-3m", "spin": "none, so any magnetic order is left out", "terminating_element": null, "segregated_element": null, "method": "Periodic cells of alternating semiconductor and contact, each with two interfaces and its own orientation of the contact, which takes the strain. The learned potential PET-MAD chose each cell's endings and arrangement. Our DFT code then relaxed all but the semiconductor's middle in r²SCAN (PAW, 480 eV). A barrier joins r²SCAN's Fermi level to the bulk's HSE06 band edges through the electrostatic potential in that middle, with spin–orbit coupling in the valence edge. It is the named face's, and the interface energy is the mean of that face's and the opposite one's. The interface energy is against the bulk semiconductor and the strained contact, whose strain energy is the learned potential's, at the chemical potentials given, which are in the middle of any range that is left free, and against the pure element for any added atoms. That with no reservoir has each cell at the potentials that favour it least, of those that the two crystals allow with the difference between the two mixed elements held as given. A relaxation has settled once its forces are under 0.12 eV/Å and the next step promises under 0.03 eV, or once they are under 0.35 eV/Å and two steps have gained under 0.03 eV.", "check_against_measurements": {"summary": "This method failed its comparison with measurements on such contacts. Against published electron barriers of 13 contacts on GaN and AlN, it was 1.16 eV off (root mean square), though studies of n-type and p-type layers differ by more than that among themselves. Within one study, the difference between two contacts was 1.00 eV off, which is worse than the 0.42 eV of predicting none. AlGaN₂, BN, most compounds and interface energies are unchecked. That comparison came before the search was made to favour stoichiometric faces, and a rerun of most of its cases was still worse than predicting none. The calculated gaps of GaN and AlN are 3.15 and 5.61 eV, against a measured 3.43 (Liu et al., MRS Proceedings) and 6.02 (Physical Review B 82, 075208, 2010). So these values are this method's, and aren't known to be a real contact's.", "properties": {}}, "notes": ["this face is nonpolar, but the ordered crystal's two sides differ, so the barrier is one side's, and is rough, as the potential's slope in the semiconductor's middle is followed in a straight line to the face", "every interface is clean and at 0 K; the search lets the outer 3 to 4 Å of each crystal mix, which for a reactive metal can take up most or all of the contact, as that may be only 11 Å thick", "the search is short and can miss the lowest arrangement, and the barriers have no image lowering or band bending", "the k-mesh is shifted to leave out the zone's centre, so states at a band's very edge aren't sampled; a negative barrier means that the Fermi level lies in the band, and its size is rough", "VASP supplied the band edges' small steps from the k-mesh to the true extrema, and the spin–orbit shift", "the two mixed elements' chemical potentials differ as the energies of formation of AlN and GaN do, or as nearly as the contact allows", "in choosing the cells, any more or less N than a stoichiometric face has was priced at whichever end of the semiconductor's range of chemical potentials favours it least", "AlGaN₂ is an ordered crystal, which stands for the alloy with equal parts"], "caution": "Some of these results are doubtful; see the notes after them.", "electron_barrier_eV": 1.89, "hole_barrier_eV": 2.29, "hse06_band_gap_eV": 4.18, "interface_energy_J_per_m2": 0.49, "interface_energy_with_no_reservoir_J_per_m2": 1.02, "values_are": "means over the cells", "cells_without_a_result": 0, "barrier_standard_error_eV": 0.22, "barrier_standard_error_is": "from these cells' scatter", "chemical_potentials_against_the_elements_eV": {"Al": -2.6, "Ga": -0.65, "N": -0.65, "Be": -0.11, "Cu": -0.11}, "cells": [{"contact_face": "(100)", "contact_strains_percent": [0.4, -4.2], "area_angstrom2": 48.1, "formula": "Al27Be44Cu35Ga27N57", "electron_barrier_eV": 1.67, "hole_barrier_eV": 2.51, "interface_energy_J_per_m2": 0.52, "rough_electron_barrier_at_the_opposite_face_eV": 1.44, "k_mesh": [4, 4, 1], "largest_force_eV_per_angstrom": 0.026, "relaxation_settled": true, "thickest_mixed_layer_angstrom": 0.2, "contact_atoms": 79, "contact_atoms_over_3.6_angstrom_from_the_semiconductors": 49, "structure_from_the_learned_potential": {"lattice_angstrom": [[3.145, 5.098, 0.0], [-6.291, 5.098, 0.0], [-4.589, 0.18, 40.997]], "species": ["Be", "Be", "Be", "Be", "Be", "Be", "Be", "Cu", "Cu", "Cu", "Cu", "Cu", "Cu", "Cu", "Be", "Be", "Be", "Be", "Be", "Be", "Be", "Be", "Ga", "Ga", "N", "Ga", "N", "N", "N", "N", "Al", "N", "Al", "Al", "Ga", "N", "Ga", "N", "N", "Ga", "N", "N", "Al", "Al", "Al", "N", "N", "N", "N", "Ga", "Ga", "Ga", "Al", "N", "Al", "N", "Al", "N", "Ga", "N", "Ga", "N", "Ga", "N", "Al", "N", "Al", "N", "Al", "N", "Ga", "N", "Ga", "N", "Ga", "N", "Al", "N", "Al", "N", "Al", "N", "Ga", "N", "Ga", "N", "Ga", "N", "Al", "N", "Al", "N", "Al", "N", "Ga", "N", "Ga", "N", "Ga", "N", "Al", "N", "Al", "N", "Al", "N", "Ga", "N", "Ga", "N", "Ga", "N", "Al", "Al", "Al", "N", "N", "N", "N", "N", "N", "Ga", "Ga", "Ga", "Al", "Al", "Al", "N", "N", "N", "Be", "Be", "Be", "N", "N", "N", "Be", "Be", "Be", "Be", "Be", "Cu", "Cu", "Cu", "Cu", "Cu", "Cu", "Cu", "Be", "Be", "Be", "Be", "Be", "Be", "Be", "Cu", "Cu", "Cu", "Cu", "Cu", "Cu", "Cu", "Be", "Be", "Be", "Be", "Be", "Be", "Be", "Cu", "Cu", "Cu", "Cu", "Cu", "Cu", "Cu", "Be", "Be", "Be", "Be", "Be", "Be", "Be", "Cu", "Cu", "Cu", "Cu", "Cu", "Cu", "Cu"], "cartesian_positions_angstrom": [[-0.564, 1.204, -17.491], [0.256, 4.87, -17.48], [-1.058, 7.024, -17.469], [-4.611, 7.754, -17.414], [-3.306, 5.539, -17.401], [-2.401, 9.234, -17.416], [-1.996, 3.399, -17.371], [-0.132, 2.97, -16.169], [2.042, 4.589, -16.125], [0.768, 6.654, -16.088], [-1.484, 5.279, -16.056], [-2.848, 7.391, -16.037], [-5.036, 5.933, -15.987], [-3.857, 3.613, -15.941], [-1.808, 3.416, -14.825], [1.678, 2.929, -14.755], [-3.252, 5.293, -14.724], [0.15, 4.695, -14.675], [-2.866, 9.659, -14.433], [1.623, 5.901, -13.79], [-1.518, 5.579, -13.652], [-4.741, 6.104, -13.548], [-0.181, 7.779, -13.289], [-0.072, 2.724, -13.252], [0.064, 5.644, -13.164], [-2.935, 7.728, -13.15], [0.003, 0.565, -13.114], [-3.118, 5.729, -13.084], [-3.165, 3.198, -11.394], [-0.012, 3.208, -11.375], [0.023, 5.09, -11.316], [-3.136, 8.307, -11.314], [-3.143, 5.077, -11.295], [-3.15, 10.182, -11.294], [-1.586, 2.536, -10.465], [-1.559, 5.664, -10.443], [-4.726, 7.63, -10.45], [-4.716, 5.671, -10.434], [1.574, 5.675, -10.431], [-1.564, 7.628, -10.418], [-1.578, 3.202, -8.652], [1.567, 3.204, -8.643], [-1.568, 5.095, -8.606], [1.572, 5.099, -8.602], [-4.717, 5.1, -8.599], [-1.568, 8.304, -8.624], [-3.142, 5.678, -7.719], [-0.0, 5.675, -7.715], [-0.001, 0.579, -7.716], [-0.004, 2.542, -7.719], [-3.149, 7.641, -7.715], [0.004, 7.638, -7.709], [-3.144, 5.107, -5.891], [-3.144, 3.213, -5.908], [0.0, 0.008, -5.89], [-3.147, 8.309, -5.91], [0.0, 5.104, -5.889], [-0.002, 3.21, -5.912], [-1.573, 7.647, -4.994], [-1.573, 5.681, -4.994], [1.573, 2.55, -4.994], [-4.718, 5.681, -4.994], [-1.573, 2.55, -4.994], [1.573, 5.681, -4.994], [-1.573, 5.109, -3.178], [-1.573, 3.217, -3.178], [-4.718, 5.109, -3.178], [-1.573, 8.314, -3.178], [1.573, 5.109, -3.178], [1.573, 3.217, -3.178], [-3.145, 2.55, -2.27], [0.0, 5.681, -2.27], [-3.145, 7.647, -2.27], [-3.145, 5.681, -2.27], [0.0, 2.55, -2.27], [0.0, 0.584, -2.27], [0.0, 5.109, -0.454], [0.0, 3.217, -0.454], [-3.145, 5.109, -0.454], [-3.145, 3.217, -0.454], [0.0, 0.012, -0.454], [-3.145, 8.314, -0.454], [-1.573, 2.55, 0.454], [1.573, 5.681, 0.454], [-1.573, 7.647, 0.454], [-1.573, 5.681, 0.454], [1.573, 2.55, 0.454], [-4.718, 5.681, 0.454], [1.573, 5.109, 2.27], [1.573, 3.217, 2.27], [-1.573, 5.109, 2.27], [-1.573, 3.217, 2.27], [-4.718, 5.109, 2.27], [-1.573, 8.314, 2.27], [0.0, 2.55, 3.178], [0.0, 0.584, 3.178], [-3.145, 2.55, 3.178], [0.0, 5.681, 3.178], [-3.145, 7.647, 3.178], [-3.145, 5.681, 3.178], [0.0, 0.012, 4.994], [-3.145, 8.314, 4.994], [0.0, 5.109, 4.994], [0.0, 3.217, 4.994], [-3.145, 5.109, 4.994], [-3.145, 3.217, 4.994], [1.575, 2.547, 5.888], [-4.717, 5.68, 5.892], [-1.575, 2.55, 5.892], [1.571, 5.687, 5.889], [-1.572, 7.653, 5.904], [-1.573, 5.691, 5.893], [-1.57, 5.114, 7.685], [-4.719, 5.113, 7.689], [1.572, 5.115, 7.686], [1.584, 3.22, 7.731], [-1.588, 3.219, 7.74], [-1.569, 8.313, 7.792], [0.003, 0.589, 8.551], [-3.146, 5.689, 8.567], [-0.003, 5.673, 8.58], [0.004, 2.565, 8.615], [-3.164, 7.644, 8.639], [0.015, 7.614, 8.646], [-0.002, 0.09, 10.358], [-3.119, 5.173, 10.369], [-0.012, 5.114, 10.41], [0.009, 3.202, 10.49], [-3.096, 3.244, 10.648], [-3.194, 8.361, 10.655], [-1.585, 7.626, 10.895], [-1.44, 2.484, 10.896], [1.451, 2.451, 10.966], [1.57, 5.925, 11.044], [-1.577, 5.972, 11.06], [-4.707, 5.871, 11.1], [-3.104, 3.118, 12.343], [-3.192, 8.534, 12.351], [-4.485, 5.254, 12.574], [1.583, 5.769, 12.595], [-1.906, 6.254, 12.605], [-1.587, 8.303, 13.837], [1.13, 3.916, 13.927], [-1.192, 2.519, 13.938], [-3.813, 6.901, 13.97], [-2.542, 4.64, 13.98], [-6.165, 5.346, 14.02], [-0.179, 6.134, 14.024], [0.634, 2.099, 15.29], [-0.692, 4.315, 15.298], [-2.031, 6.479, 15.307], [-4.318, 5.046, 15.314], [1.548, 5.762, 15.373], [-2.952, 2.839, 15.366], [-3.396, 8.663, 15.371], [-3.848, 6.845, 16.697], [1.082, 3.923, 16.708], [-0.25, 6.12, 16.716], [-1.6, 8.304, 16.673], [-6.096, 5.394, 16.706], [-1.139, 2.495, 16.71], [-2.5, 4.671, 16.684], [-4.294, 5.019, 18.073], [0.651, 2.107, 18.08], [-0.71, 4.307, 18.082], [-2.051, 6.491, 18.076], [-3.395, 8.666, 18.07], [1.547, 5.755, 18.078], [-2.949, 2.852, 18.071], [-3.842, 6.848, 19.445], [1.091, 3.929, 19.443], [-0.25, 6.125, 19.44], [-1.6, 8.305, 19.45], [-6.092, 5.389, 19.439], [-1.15, 2.485, 19.442], [-2.504, 4.667, 19.45], [-4.306, 5.036, 20.822], [0.645, 2.097, 20.818], [-0.705, 4.314, 20.816], [-2.033, 6.477, 20.822], [-3.397, 8.674, 20.802], [1.55, 5.754, 20.795], [-2.95, 2.845, 20.81], [-3.836, 6.869, 22.168], [1.092, 3.926, 22.175], [-0.209, 6.122, 22.202], [-1.603, 8.306, 22.179], [-6.128, 5.376, 22.211], [-1.152, 2.487, 22.166], [-2.506, 4.662, 22.205]]}, "structure_relaxed_in_r2scan": {"lattice_angstrom": [[3.145, 5.098, 0.0], [-6.291, 5.098, 0.0], [-4.586, 0.151, 40.872]], "species": ["Be", "Be", "Be", "Be", "Be", "Be", "Be", "Cu", "Cu", "Cu", "Cu", "Cu", "Cu", "Cu", "Be", "Be", "Be", "Be", "Be", "Be", "Be", "Be", "Ga", "Ga", "N", "Ga", "N", "N", "N", "N", "Al", "N", "Al", "Al", "Ga", "N", "Ga", "N", "N", "Ga", "N", "N", "Al", "Al", "Al", "N", "N", "N", "N", "Ga", "Ga", "Ga", "Al", "N", "Al", "N", "Al", "N", "Ga", "N", "Ga", "N", "Ga", "N", "Al", "N", "Al", "N", "Al", "N", "Ga", "N", "Ga", "N", "Ga", "N", "Al", "N", "Al", "N", "Al", "N", "Ga", "N", "Ga", "N", "Ga", "N", "Al", "N", "Al", "N", "Al", "N", "Ga", "N", "Ga", "N", "Ga", "N", "Al", "N", "Al", "N", "Al", "N", "Ga", "N", "Ga", "N", "Ga", "N", "Al", "Al", "Al", "N", "N", "N", "N", "N", "N", "Ga", "Ga", "Ga", "Al", "Al", "Al", "N", "N", "N", "Be", "Be", "Be", "N", "N", "N", "Be", "Be", "Be", "Be", "Be", "Cu", "Cu", "Cu", "Cu", "Cu", "Cu", "Cu", "Be", "Be", "Be", "Be", "Be", "Be", "Be", "Cu", "Cu", "Cu", "Cu", "Cu", "Cu", "Cu", "Be", "Be", "Be", "Be", "Be", "Be", "Be", "Cu", "Cu", "Cu", "Cu", "Cu", "Cu", "Cu", "Be", "Be", "Be", "Be", "Be", "Be", "Be", "Cu", "Cu", "Cu", "Cu", "Cu", "Cu", "Cu"], "cartesian_positions_angstrom": [[-0.54, 1.214, -17.46], [0.226, 4.901, -17.449], [-1.051, 7.026, -17.459], [-4.636, 7.767, -17.366], [-3.295, 5.564, -17.376], [-2.409, 9.296, -17.393], [-1.972, 3.443, -17.326], [-0.141, 2.98, -16.127], [2.016, 4.607, -16.104], [0.774, 6.685, -16.081], [-1.484, 5.322, -16.033], [-2.832, 7.436, -16.056], [-5.031, 5.954, -15.965], [-3.847, 3.633, -15.967], [-1.834, 3.46, -14.842], [1.697, 2.913, -14.773], [-3.265, 5.318, -14.721], [0.137, 4.74, -14.681], [-2.885, 9.687, -14.437], [1.624, 5.869, -13.766], [-1.523, 5.61, -13.658], [-4.741, 6.138, -13.574], [-0.181, 7.816, -13.302], [-0.074, 2.727, -13.29], [0.062, 5.67, -13.145], [-2.918, 7.757, -13.162], [0.001, 0.584, -13.092], [-3.118, 5.75, -13.074], [-3.16, 3.215, -11.372], [-0.009, 3.217, -11.39], [0.02, 5.103, -11.323], [-3.136, 8.32, -11.302], [-3.144, 5.095, -11.3], [-3.149, 10.195, -11.291], [-1.582, 2.553, -10.477], [-1.56, 5.681, -10.432], [-4.727, 7.646, -10.465], [-4.716, 5.688, -10.421], [1.572, 5.689, -10.418], [-1.562, 7.646, -10.426], [-1.573, 3.209, -8.643], [1.566, 3.211, -8.636], [-1.568, 5.103, -8.616], [1.571, 5.106, -8.61], [-4.717, 5.108, -8.608], [-1.567, 8.311, -8.612], [-3.142, 5.684, -7.714], [-0.0, 5.682, -7.71], [-0.001, 0.584, -7.711], [-0.003, 2.547, -7.723], [-3.149, 7.647, -7.721], [0.006, 7.645, -7.715], [-3.144, 5.108, -5.898], [-3.143, 3.213, -5.901], [-0.0, 0.009, -5.897], [-3.147, 8.309, -5.903], [-0.0, 5.106, -5.897], [-0.001, 3.211, -5.905], [-1.573, 7.647, -4.994], [-1.573, 5.681, -4.994], [1.573, 2.55, -4.994], [-4.718, 5.681, -4.994], [-1.573, 2.55, -4.994], [1.573, 5.681, -4.994], [-1.573, 5.109, -3.178], [-1.573, 3.217, -3.178], [-4.718, 5.109, -3.178], [-1.573, 8.314, -3.178], [1.573, 5.109, -3.178], [1.573, 3.217, -3.178], [-3.145, 2.55, -2.27], [0.0, 5.681, -2.27], [-3.145, 7.647, -2.27], [-3.145, 5.681, -2.27], [0.0, 2.55, -2.27], [0.0, 0.584, -2.27], [0.0, 5.109, -0.454], [0.0, 3.217, -0.454], [-3.145, 5.109, -0.454], [-3.145, 3.217, -0.454], [0.0, 0.012, -0.454], [-3.145, 8.314, -0.454], [-1.573, 2.55, 0.454], [1.573, 5.681, 0.454], [-1.573, 7.647, 0.454], [-1.573, 5.681, 0.454], [1.573, 2.55, 0.454], [-4.718, 5.681, 0.454], [1.573, 5.109, 2.27], [1.573, 3.217, 2.27], [-1.573, 5.109, 2.27], [-1.573, 3.217, 2.27], [-4.718, 5.109, 2.27], [-1.573, 8.314, 2.27], [0.0, 2.55, 3.178], [0.0, 0.584, 3.178], [-3.145, 2.55, 3.178], [0.0, 5.681, 3.178], [-3.145, 7.647, 3.178], [-3.145, 5.681, 3.178], [0.0, 0.012, 4.994], [-3.145, 8.314, 4.994], [0.0, 5.109, 4.994], [0.0, 3.217, 4.994], [-3.145, 5.109, 4.994], [-3.145, 3.217, 4.994], [1.576, 2.549, 5.904], [-4.717, 5.684, 5.877], [-1.576, 2.551, 5.907], [1.571, 5.69, 5.876], [-1.572, 7.654, 5.923], [-1.572, 5.694, 5.878], [-1.572, 5.125, 7.685], [-4.719, 5.121, 7.687], [1.569, 5.123, 7.685], [1.587, 3.225, 7.726], [-1.59, 3.226, 7.733], [-1.569, 8.318, 7.784], [0.001, 0.603, 8.528], [-3.147, 5.705, 8.542], [-0.003, 5.687, 8.56], [0.004, 2.573, 8.623], [-3.16, 7.659, 8.674], [0.012, 7.628, 8.676], [-0.005, 0.093, 10.35], [-3.116, 5.179, 10.358], [-0.023, 5.122, 10.405], [0.01, 3.2, 10.476], [-3.08, 3.243, 10.62], [-3.206, 8.363, 10.624], [-1.582, 7.638, 10.945], [-1.447, 2.48, 10.882], [1.455, 2.435, 10.95], [1.568, 5.92, 11.028], [-1.582, 5.975, 11.037], [-4.707, 5.856, 11.073], [-3.11, 3.146, 12.312], [-3.177, 8.509, 12.32], [-4.471, 5.257, 12.559], [1.586, 5.764, 12.579], [-1.916, 6.267, 12.587], [-1.585, 8.292, 13.758], [1.148, 3.904, 13.893], [-1.209, 2.521, 13.899], [-3.825, 6.887, 13.957], [-2.535, 4.649, 13.945], [-6.164, 5.346, 13.998], [-0.174, 6.127, 14.017], [0.622, 2.095, 15.251], [-0.685, 4.31, 15.255], [-2.016, 6.494, 15.254], [-4.334, 5.016, 15.261], [1.556, 5.757, 15.326], [-2.975, 2.86, 15.318], [-3.367, 8.65, 15.327], [-3.84, 6.842, 16.625], [1.094, 3.918, 16.629], [-0.24, 6.116, 16.654], [-1.599, 8.299, 16.633], [-6.097, 5.395, 16.644], [-1.151, 2.492, 16.643], [-2.506, 4.671, 16.614], [-4.294, 5.029, 18.002], [0.655, 2.09, 18.005], [-0.704, 4.319, 18.004], [-2.048, 6.48, 18.005], [-3.394, 8.665, 18.004], [1.552, 5.744, 18.028], [-2.953, 2.852, 18.004], [-3.834, 6.848, 19.392], [1.088, 3.908, 19.367], [-0.241, 6.125, 19.361], [-1.6, 8.302, 19.389], [-6.088, 5.387, 19.36], [-1.142, 2.498, 19.362], [-2.507, 4.66, 19.386], [-4.318, 5.046, 20.76], [0.635, 2.074, 20.761], [-0.697, 4.329, 20.752], [-2.011, 6.455, 20.762], [-3.398, 8.698, 20.731], [1.558, 5.751, 20.708], [-2.943, 2.825, 20.74], [-3.813, 6.876, 22.091], [1.093, 3.914, 22.116], [-0.186, 6.127, 22.132], [-1.6, 8.302, 22.094], [-6.141, 5.364, 22.129], [-1.156, 2.495, 22.107], [-2.518, 4.646, 22.135]]}}, {"contact_face": "(210)", "contact_strains_percent": [5.2, -4.7], "area_angstrom2": 32.1, "formula": "Al16Be22Cu19Ga17N36", "electron_barrier_eV": 2.11, "hole_barrier_eV": 2.07, "interface_energy_J_per_m2": 0.46, "rough_electron_barrier_at_the_opposite_face_eV": 1.84, "k_mesh": [6, 4, 1], "largest_force_eV_per_angstrom": 0.059, "relaxation_settled": true, "thickest_mixed_layer_angstrom": 2.6, "contact_atoms": 41, "contact_atoms_over_3.6_angstrom_from_the_semiconductors": 21, "structure_from_the_learned_potential": {"lattice_angstrom": [[0.0, 5.098, 0.0], [-6.291, 0.0, 0.0], [-2.719, 1.753, 36.566]], "species": ["Cu", "Cu", "Be", "Be", "Cu", "Cu", "Ga", "Cu", "Be", "Be", "Cu", "N", "N", "Be", "Be", "Ga", "N", "Ga", "N", "N", "N", "Al", "Al", "N", "N", "Ga", "Ga", "Al", "N", "Al", "N", "Ga", "N", "Ga", "N", "Al", "N", "Al", "N", "Ga", "N", "Ga", "N", "Al", "N", "Al", "N", "Ga", "N", "Ga", "N", "Al", "N", "Al", "N", "Ga", "N", "Ga", "N", "Al", "N", "Al", "N", "Ga", "N", "Ga", "N", "Al", "Al", "N", "N", "N", "N", "Ga", "Ga", "Al", "Al", "N", "N", "Be", "Be", "N", "N", "Be", "Cu", "Be", "Cu", "Cu", "Be", "Be", "Cu", "Cu", "Be", "Be", "Cu", "Cu", "Be", "Be", "Cu", "Cu", "Be", "Be", "Cu", "Cu", "Be", "Be", "Cu", "Cu", "Be", "Be"], "cartesian_positions_angstrom": [[-1.214, 2.109, -15.545], [-1.275, 4.588, -15.461], [-3.134, 3.302, -15.002], [-3.092, 0.892, -14.77], [-5.018, 4.558, -14.513], [-5.057, 2.094, -14.446], [-0.69, 0.856, -13.535], [-2.639, 4.549, -13.169], [-3.428, 2.53, -12.835], [-6.168, 3.356, -12.841], [-4.743, 0.661, -12.468], [-3.104, 3.321, -11.432], [-0.023, 3.368, -11.26], [-3.091, 4.989, -10.882], [-0.09, 4.993, -10.872], [-1.568, 2.509, -10.482], [-4.71, 0.582, -10.469], [-4.733, 2.588, -10.472], [-1.592, 0.558, -10.406], [-1.582, 3.201, -8.648], [-4.706, 3.216, -8.65], [-4.716, 5.11, -8.609], [-1.578, 5.099, -8.587], [-6.286, 0.584, -7.717], [-3.154, 0.583, -7.707], [-0.003, 2.553, -7.731], [-3.141, 2.547, -7.719], [-6.288, 0.008, -5.892], [-6.291, 3.211, -5.916], [-3.148, 0.006, -5.888], [-3.146, 3.21, -5.908], [-1.573, 2.55, -4.994], [-1.573, 0.584, -4.994], [-4.718, 2.55, -4.994], [-4.718, 0.584, -4.994], [-4.718, 0.012, -3.178], [-4.718, 3.217, -3.178], [-1.573, 0.012, -3.178], [-1.573, 3.217, -3.178], [-6.291, 2.55, -2.27], [-6.291, 0.584, -2.27], [-3.145, 2.55, -2.27], [-3.145, 0.584, -2.27], [-3.145, 0.012, -0.454], [-3.145, 3.217, -0.454], [-6.291, 0.012, -0.454], [-6.291, 3.217, -0.454], [-4.718, 2.55, 0.454], [-4.718, 0.584, 0.454], [-1.573, 2.55, 0.454], [-1.573, 0.584, 0.454], [-1.573, 0.012, 2.27], [-1.573, 3.217, 2.27], [-4.718, 0.012, 2.27], [-4.718, 3.217, 2.27], [-3.145, 2.55, 3.178], [-3.145, 0.584, 3.178], [-6.291, 2.55, 3.178], [-6.291, 0.584, 3.178], [-6.291, 0.012, 4.994], [-6.291, 3.217, 4.994], [-3.145, 0.012, 4.994], [-3.145, 3.217, 4.994], [-1.574, 2.554, 5.908], [-1.574, 0.59, 5.898], [-4.716, 2.551, 5.902], [-4.719, 0.59, 5.886], [-4.724, 5.116, 7.685], [-1.568, 5.122, 7.706], [-4.708, 3.22, 7.734], [-1.576, 3.221, 7.745], [-3.162, 0.6, 8.578], [-6.278, 0.586, 8.583], [-3.145, 2.561, 8.648], [-6.281, 2.555, 8.642], [-3.177, 5.164, 10.382], [-6.278, 5.106, 10.404], [-6.273, 3.198, 10.512], [-3.159, 3.231, 10.607], [-1.494, 2.5, 10.896], [-4.777, 2.482, 10.954], [-1.576, 0.827, 11.038], [-4.729, 0.792, 11.226], [-1.693, 0.531, 12.533], [-2.932, 3.561, 12.608], [-4.711, 0.472, 12.775], [-0.598, 3.875, 13.878], [-0.415, 1.302, 14.084], [-2.401, 2.495, 14.472], [-2.471, 5.056, 14.433], [-4.411, 3.837, 14.61], [-4.345, 1.29, 14.865], [-6.057, 5.04, 15.742], [-6.053, 2.63, 15.728], [-1.665, 3.818, 16.278], [-1.708, 1.258, 16.256], [-3.643, 5.043, 16.577], [-3.642, 2.609, 16.587], [-5.395, 3.823, 17.537], [-5.378, 1.283, 17.472], [-0.97, 5.1, 18.076], [-0.991, 2.54, 18.053], [-2.931, 3.831, 18.476], [-2.93, 1.273, 18.458], [-4.706, 5.114, 19.299], [-4.662, 2.541, 19.321], [-0.276, 3.797, 19.868], [-0.25, 1.296, 19.84], [-2.159, 5.113, 20.242], [-2.207, 2.528, 20.255]]}, "structure_relaxed_in_r2scan": {"lattice_angstrom": [[0.0, 5.098, 0.0], [-6.291, 0.0, 0.0], [-2.619, 1.725, 36.556]], "species": ["Cu", "Cu", "Be", "Be", "Cu", "Cu", "Ga", "Cu", "Be", "Be", "Cu", "N", "N", "Be", "Be", "Ga", "N", "Ga", "N", "N", "N", "Al", "Al", "N", "N", "Ga", "Ga", "Al", "N", "Al", "N", "Ga", "N", "Ga", "N", "Al", "N", "Al", "N", "Ga", "N", "Ga", "N", "Al", "N", "Al", "N", "Ga", "N", "Ga", "N", "Al", "N", "Al", "N", "Ga", "N", "Ga", "N", "Al", "N", "Al", "N", "Ga", "N", "Ga", "N", "Al", "Al", "N", "N", "N", "N", "Ga", "Ga", "Al", "Al", "N", "N", "Be", "Be", "N", "N", "Be", "Cu", "Be", "Cu", "Cu", "Be", "Be", "Cu", "Cu", "Be", "Be", "Cu", "Cu", "Be", "Be", "Cu", "Cu", "Be", "Be", "Cu", "Cu", "Be", "Be", "Cu", "Cu", "Be", "Be"], "cartesian_positions_angstrom": [[-1.262, 2.146, -15.476], [-1.335, 4.625, -15.464], [-3.155, 3.331, -15.037], [-3.13, 0.934, -14.782], [-5.045, 4.579, -14.51], [-5.078, 2.136, -14.432], [-0.703, 0.827, -13.514], [-2.747, 4.588, -13.193], [-3.275, 2.428, -12.85], [-6.168, 3.37, -12.832], [-4.756, 0.71, -12.473], [-3.085, 3.298, -11.454], [-0.012, 3.355, -11.259], [-3.075, 4.984, -10.906], [-0.088, 4.988, -10.88], [-1.555, 2.507, -10.477], [-4.709, 0.575, -10.468], [-4.71, 2.589, -10.488], [-1.584, 0.557, -10.386], [-1.577, 3.203, -8.638], [-4.698, 3.215, -8.652], [-4.713, 5.112, -8.621], [-1.574, 5.101, -8.585], [-6.278, 0.585, -7.711], [-3.154, 0.584, -7.703], [0.004, 2.551, -7.736], [-3.137, 2.545, -7.72], [-6.287, 0.008, -5.896], [-6.288, 3.21, -5.914], [-3.149, 0.006, -5.892], [-3.146, 3.21, -5.904], [-1.573, 2.55, -4.994], [-1.573, 0.584, -4.994], [-4.718, 2.55, -4.994], [-4.718, 0.584, -4.994], [-4.718, 0.012, -3.178], [-4.718, 3.217, -3.178], [-1.573, 0.012, -3.178], [-1.573, 3.217, -3.178], [-6.291, 2.55, -2.27], [-6.291, 0.584, -2.27], [-3.145, 2.55, -2.27], [-3.145, 0.584, -2.27], [-3.145, 0.012, -0.454], [-3.145, 3.217, -0.454], [-6.291, 0.012, -0.454], [-6.291, 3.217, -0.454], [-4.718, 2.55, 0.454], [-4.718, 0.584, 0.454], [-1.573, 2.55, 0.454], [-1.573, 0.584, 0.454], [-1.573, 0.012, 2.27], [-1.573, 3.217, 2.27], [-4.718, 0.012, 2.27], [-4.718, 3.217, 2.27], [-3.145, 2.55, 3.178], [-3.145, 0.584, 3.178], [-6.291, 2.55, 3.178], [-6.291, 0.584, 3.178], [-6.291, 0.012, 4.994], [-6.291, 3.217, 4.994], [-3.145, 0.012, 4.994], [-3.145, 3.217, 4.994], [-1.576, 2.552, 5.911], [-1.575, 0.59, 5.894], [-4.716, 2.55, 5.905], [-4.719, 0.591, 5.88], [-4.732, 5.116, 7.684], [-1.58, 5.121, 7.707], [-4.714, 3.22, 7.732], [-1.588, 3.22, 7.744], [-3.173, 0.6, 8.574], [-6.288, 0.589, 8.57], [-3.155, 2.56, 8.665], [-6.291, 2.554, 8.642], [-3.197, 5.16, 10.389], [-6.296, 5.105, 10.394], [-6.287, 3.195, 10.499], [-3.173, 3.225, 10.608], [-1.51, 2.488, 10.886], [-4.792, 2.467, 10.942], [-1.593, 0.814, 11.03], [-4.752, 0.778, 11.224], [-1.674, 0.572, 12.539], [-2.91, 3.577, 12.637], [-4.819, 0.467, 12.778], [-0.594, 3.89, 13.868], [-0.416, 1.315, 14.094], [-2.386, 2.474, 14.484], [-2.461, 5.088, 14.458], [-4.4, 3.841, 14.633], [-4.368, 1.302, 14.857], [-6.054, 5.048, 15.752], [-6.044, 2.636, 15.749], [-1.634, 3.825, 16.254], [-1.643, 1.266, 16.277], [-3.585, 5.063, 16.581], [-3.577, 2.605, 16.564], [-5.333, 3.831, 17.522], [-5.317, 1.286, 17.465], [-0.933, 5.097, 18.07], [-0.944, 2.557, 18.031], [-2.895, 3.828, 18.47], [-2.896, 1.286, 18.458], [-4.666, 5.103, 19.326], [-4.655, 2.56, 19.344], [-0.282, 3.803, 19.852], [-0.246, 1.297, 19.822], [-2.154, 5.111, 20.24], [-2.186, 2.539, 20.276]]}}], "notes_on_the_results": {"notes": ["in cell 2 the two interfaces together hold much more N than the semiconductor's formula gives, as the search could add and remove atoms; a real contact with less N to draw on could have another barrier", "in 1 of its 2 cells the two crystals have mixed, so the interface isn't abrupt: the barrier there is that of the mixed layer found, and not of the contact's own crystal and face, and the interface energy includes the heat of that reaction, as far as this thin cell and short search let it go", "the search could add or remove atoms at the chemical potentials given, as if from a reservoir, and the interface energy includes what that gained; had the two crystals been their only source, with pure elements left over or the alloy's proportions shifted, the same cells would give 1.02 J/m², or less if those elements reacted in turn"]}, "run_times": ["structure search with the learned potential PET-MAD, 4 runs (110 to 249 atoms): 720 to 1,014 s each on 16 vCPUs (AMD EPYC).", "r²SCAN relaxation in our DFT code, 2 runs (110 to 190 atoms): 112 to 267 s each on 16 vCPUs (Intel Xeon).", "r²SCAN single point in our DFT code (190 atoms): 1,180 s on 16 vCPUs (Intel Xeon).", "r²SCAN single point in our DFT code (110 atoms): 89 s on 16 vCPUs (AMD EPYC)."]}